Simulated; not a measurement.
{"formula": "Sc4Ti3O12", "space_group": "P1", "property": "elastic stiffness", "method": {"name": "r²SCAN, from the stresses under strains of about 1% with the atoms relaxed, at 0 K", "program": "dft", "known_error": "In our tests of r²SCAN on semiconductors and insulators without moments, the bulk modulus was typically 6% from the measured one (167 crystals), and the shear modulus 4%, mostly too high (57)."}, "notes": ["The constants are the independent ones, in Voigt's notation, with x along a and y in the plane of a and b.", "The first three moduli are a polycrystal's, as Hill's means of Reuss's and Voigt's bounds, and they give the sound speeds and the Debye temperature. The hydrostatic bulk modulus is a single crystal's, in the limit of zero pressure. The minimum conductivity is Cahill's estimate of what vibrations alone would carry in the same solid fully disordered, at high temperature, and isn't the crystal's.", "An elastically stable crystal can still have unstable vibrations.", "The remaining notes are on the crystal's structure and ground state.", "In a wide-gap oxide of Ti, V, Nb, Ta, Mo or W, the gap in r²SCAN is typically 0 to 15% below the measured edge of absorption, by our tests."], "structure": {"cell": {"a": 5.9, "b": 5.964, "c": 6.047, "alpha": 99.46, "beta": 99.46, "gamma": 99.23}, "sites": [["Sc", "1a", 0, 0, 0], ["Sc", "1a", 0.0885, 0.5581, 0.2518], ["Sc", "1a", 0.5379, 0.2988, 0.193], ["Sc", "1a", 0.6964, 0.826, 0.4801], ["Ti", "1a", 0.237, 0.0824, 0.5354], ["Ti", "1a", 0.3799, 0.6953, 0.8724], ["Ti", "1a", 0.7577, 0.3969, 0.7302], ["O", "1a", 0.0671, 0.5955, 0.8984], ["O", "1a", 0.2057, 0.261, 0.2992], ["O", "1a", 0.3012, 0.7737, 0.5581], ["O", "1a", 0.3524, 0.9964, 0.9846], ["O", "1a", 0.4299, 0.3697, 0.7609], ["O", "1a", 0.4641, 0.6295, 0.1807], ["O", "1a", 0.5731, 0.126, 0.4758], ["O", "1a", 0.7016, 0.7491, 0.8108], ["O", "1a", 0.8083, 0.2817, 0.022], ["O", "1a", 0.8169, 0.5037, 0.4577], ["O", "1a", 0.9669, 0.8691, 0.286], ["O", "1a", 0.987, 0.1101, 0.6848]], "relaxed_in": "r²SCAN", "starting_structure": "a calculated one from the Alexandria database"}, "values": {"bulk_modulus_GPa": 181, "shear_modulus_GPa": 84.4, "young_modulus_GPa": 219, "poisson_ratio": 0.3, "elastically_stable": true, "elastic_constants_GPa": {"C11": 265, "C12": 137, "C13": 143, "C22": 297, "C23": 114, "C33": 296, "C44": 87.9, "C55": 109, "C66": 93.9, "C14": -6.1, "C15": 25.1, "C16": 12.0, "C24": 2.1, "C25": -3.9, "C26": 45.4, "C34": 26.7, "C35": -1.9, "C36": -12.4, "C45": -9.7, "C46": -7.0, "C56": -4.9}, "density_g_per_cm3": 4.21, "hydrostatic_bulk_modulus_GPa": 179, "bulk_modulus_bounds_GPa": [179, 183], "shear_modulus_bounds_GPa": [79.6, 89.2], "universal_anisotropy_index": 0.63, "bulk_over_shear_modulus": 2.14, "young_moduli_along_x_y_z_GPa": [160, 198, 195], "linear_compressibilities_along_x_y_z_per_TPa": [1.89, 2.0, 1.7], "longitudinal_sound_speed_km_per_s": 8.35, "transverse_sound_speed_km_per_s": 4.48, "mean_sound_speed_km_per_s": 5.0, "debye_temperature_K": 676, "minimum_lattice_thermal_conductivity_W_per_m_K": 2.0}, "ground_state": {"method": "r²SCAN", "program": "dft", "energy_above_hull_meV_per_atom": 16, "magnetic_order": "none"}, "run_times": {"this_property": ["r²SCAN relaxation in a fixed cell for the elastic constants, 13 runs (19 atoms, 120 k-points): from 22 s (2 steps) to 47 s (6 steps) on 16 vCPUs (AMD EPYC), summing to 8.2 min."]}}